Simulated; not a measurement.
{"formula": "La2Hf2O7", "space_group": "Cmc2_1", "property": "dielectric response", "method": {"name": "r²SCAN perturbation theory, at 0 K", "program": "dft", "known_error": "In our tests against measurements, in r²SCAN, electronic permittivities under 5, in transition metals' compounds, were typically 10% off (4 crystals), and static ones from 20 to 40 were 16% off (20, mostly measured at room temperature)."}, "notes": ["The indices and the reflectance, at normal incidence, hold well below the gap and above the vibrations, and the polarisability is by Clausius and Mossotti's relation. A single permittivity is a mean over directions, and the single index and the reflectance follow from the mean electronic permittivity. The principal indices are listed lowest first, and the birefringence is their spread.", "Tensors have x along a and y in the plane of a and b, and a Born tensor is that of the atom at its site's listed position, with a row for each direction of the field. An element's sites are numbered in the structure's order.", "The listed frequencies are harmonic, at Γ and transverse, with each degenerate set given once. Stability away from Γ wasn't calculated.", "The static permittivity is for a cell that keeps its shape, so it leaves out any part from a piezoelectric strain.", "The values leave out spin–orbit coupling.", "The remaining notes are on the crystal's structure and ground state.", "The gap in r²SCAN is typically 20 to 30% too narrow, by our tests."], "structure": {"cell": {"a": 4.076, "b": 27.328, "c": 5.754}, "sites": [["La", "4a", 0, 0.0572, 0], ["La", "4a", 0, 0.215, 0.4316], ["Hf", "4a", 0, 0.3418, 0.4513], ["Hf", "4a", 0, 0.446, 0.9676], ["O", "4a", 0, 0.0426, 0.4453], ["O", "4a", 0, 0.1495, 0.9508], ["O", "4a", 0, 0.2842, 0.6791], ["O", "4a", 0, 0.2911, 0.1886], ["O", "4a", 0, 0.39, 0.7403], ["O", "4a", 0, 0.4104, 0.2729], ["O", "4a", 0, 0.4866, 0.6432]], "relaxed_in": "r²SCAN", "starting_structure": "a guess, made by putting other elements into another crystal's structure, and relaxing or resizing it with learned potentials"}, "values": {"static_permittivity": 32.8, "electronic_permittivity": 4.3, "ionic_permittivity": 28.5, "refractive_index": 2.07, "principal_refractive_indices": [2.055, 2.062, 2.101], "birefringence": 0.046, "reflectance_below_the_gap": 0.122, "electronic_polarisability_Å3_per_formula_unit": 20.0, "static_permittivity_tensor": [[28.5, 0, 0], [0, 24.2, 0], [0, 0, 45.7]], "electronic_permittivity_tensor": [[4.41, 0, 0], [0, 4.22, 0], [0, 0, 4.25]], "born_charges_e": [{"site": "La1", "mean": 4.08, "tensor": [[4.7, 0, 0], [0, 3.87, -0.32], [0, -0.23, 3.66]]}, {"site": "La2", "mean": 4.16, "tensor": [[4.39, 0, 0], [0, 3.7, 0.22], [0, 0.17, 4.39]]}, {"site": "Hf1", "mean": 5.4, "tensor": [[5.59, 0, 0], [0, 6.09, 0.52], [0, 0.05, 4.53]]}, {"site": "Hf2", "mean": 5.29, "tensor": [[5.2, 0, 0], [0, 4.73, 0.28], [0, 0.31, 5.93]]}, {"site": "O1", "mean": -2.67, "tensor": [[-4.19, 0, 0], [0, -1.64, 0.21], [0, 0.17, -2.19]]}, {"site": "O2", "mean": -2.73, "tensor": [[-4.52, 0, 0], [0, -2.28, 0.15], [0, 0.02, -1.41]]}, {"site": "O3", "mean": -2.71, "tensor": [[-2.32, 0, 0], [0, -3.01, 0.44], [0, 0.19, -2.79]]}, {"site": "O4", "mean": -2.64, "tensor": [[-2.32, 0, 0], [0, -2.67, -0.74], [0, -0.48, -2.93]]}, {"site": "O5", "mean": -2.66, "tensor": [[-1.81, 0, 0], [0, -3.17, -1.41], [0, -1.22, -3.0]]}, {"site": "O6", "mean": -2.75, "tensor": [[-2.13, 0, 0], [0, -2.7, 0.95], [0, 1.21, -3.43]]}, {"site": "O7", "mean": -2.76, "tensor": [[-2.59, 0, 0], [0, -2.93, 0.67], [0, 0.87, -2.76]]}], "infrared_active_frequencies_cm-1": [35, 54, 64, 85, 85, 99, 101, 104, 108, 123, 124, 130, 141, 155, 167, 179, 185, 201, 206, 218, 218, 236, 239, 244, 255, 261, 273, 277, 279, 280, 310, 327, 333, 334, 355, 356, 409, 437, 457, 460, 463, 509, 562, 564, 571, 597, 602, 605, 639, 672, 774, 775], "permittivity_that_each_adds": [5.21, 0.05, 0.07, 0.57, 2.0, 1.24, 1.12, 1.28, 0.35, 0.14, 1.6, 0.0, 0.01, 0.89, 0.7, 0.01, 0.01, 0.38, 1.3, 0.71, 0.4, 0.13, 2.02, 0.05, 0.17, 3.16, 2.85, 0.03, 0.28, 0.03, 0.19, 0.0, 0.12, 0.07, 0.0, 0.0, 0.19, 0.03, 0.17, 0.11, 0.02, 0.1, 0.07, 0.13, 0.19, 0.22, 0.0, 0.15, 0.0, 0.01, 0.0, 0.02], "other_optical_frequencies_cm-1": [72, 98, 104, 119, 201, 267, 279, 338, 346, 568, 577], "highest_polar_longitudinal_frequency_cm-1": 786}, "measured": ["Measured on La2Hf2O7 (pyrochlore, Fd-3m): highest zone-centre phonon 755 cm⁻¹ (powder, highest Raman-active mode, F2g, Raman spectroscopy).", "Measured on La2Hf2O7 (pyrochlore, Fd-3m): static permittivity 22 (298 K, approximate, 25 nm epitaxial film on Si(001), high frequency, C-V accumulation capacitance).", "Measured on La2Hf2O7 (phase not stated): static permittivity 22 (298 K, 25 nm epitaxial film on Si(001), high frequency, approximate, C-V accumulation capacitance).", "Measured on La2Hf2O7 (amorphous): static permittivity 18 (approximate, MBD film on Si)."], "ground_state": {"method": "r²SCAN", "program": "dft", "energy_above_hull_meV_per_atom": 64, "magnetic_order": "none"}, "notes_on_the_results": {"notes": ["Of the 28.5 that the ions add to the mean permittivity, 5.21 comes from the vibration at 35 cm⁻¹ (kinetic energy 76% La and 15% O), 3.16 from that at 261 cm⁻¹ (90% O) and 2.85 from that at 273 cm⁻¹ (76% O and 21% Hf). The polar vibrations' mean frequency, weighted by what each adds and taken over inverse squares, is 72 cm⁻¹.", "The lowest optical vibration's kinetic energy is 76% La and 15% O, and the highest one's 100% O.", "The remaining notes are on the crystal's structure and ground state.", "The crystal lies 64 meV per atom above another structure of this formula, one from the Materials Project in space group Fd-3m."]}, "run_times": {"this_property": ["r²SCAN DFPT Γ-point phonons, permittivity and Born charges with their ground state (22 atoms, 40 k-points, further k-points of its own for the field's response): 1.8 min on 16 vCPUs (AMD EPYC)."]}}